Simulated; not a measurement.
{"formula": "Fe5V(PO4)6", "space_group": "P1", "property": "magnetic ground state among collinear orders", "method": {"name": "r²SCAN+U (U = 2.5 eV on Fe and 1 eV on V)", "program": "dft", "known_error": "On oxides and halides with a U in our tests, it told rightly whether a magnet has a net moment or is an antiferromagnet in 158 of 184, missed measured ordered moments by 0.3 μB on average, and gave an order to 10 of 11 that really have none. Its competing phases and elements may have used any of our builds. Put on one zero, their energies agreed within 0.13 meV per atom in nine of ten, but about one magnetic run in fifty ended in another state."}, "notes": ["The moments are spins alone, and a site's is that within a sphere whose radius is about 0.4 of its atom's shortest bond.", "A label such as Fe2 counts that element's sites, in the structure's order.", "In our tests on oxides, the gap in r²SCAN with a U missed measured ones by 0.5 eV on average, and was about as often too wide as too narrow.", "With a U, an order of the d orbitals can distort a crystal far more than it really does."], "caution": "Some of these results are doubtful; see the notes after them.", "values": {"magnetic_order": "ferrimagnetic", "kind_of_order_is_decided_in_this_method": true, "net_moment_μB_per_formula_unit": 5.0, "magnetisation_T": 0.14, "site_moments_μB": {"Fe2": 3.55, "Fe1": 4.0, "Fe5": -3.98, "Fe4": 4.11, "Fe3": -3.96, "V": 0.81, "O1": -0.09, "O21": -0.09, "O16": -0.09, "O12": -0.08, "O17": -0.08, "O8": -0.08, "O20": 0.08, "O5": 0.08, "O24": 0.07, "O3": 0.07, "O7": 0.07, "O22": 0.07}, "list_of_orders": [{"order": "the ground state's order (spins opposed in none of the Fe1–Fe2 pairs at 2.89 Å, none of the Fe2–V pairs at 2.92 Å, all of the Fe3–Fe4 pairs at 2.96 Å, all of the Fe4–Fe5 pairs at 3.00 Å and all of the Fe1–Fe5 pairs at 4.27 Å)", "energy_meV_per_magnetic_atom": -14.8}, {"order": "spins opposed in none of the Fe1–Fe2 pairs at 2.89 Å, none of the Fe2–V pairs at 2.92 Å, none of the Fe3–Fe4 pairs at 2.96 Å, all of the Fe4–Fe5 pairs at 3.00 Å and none of the Fe1–Fe5 pairs at 4.27 Å", "energy_meV_per_magnetic_atom": -11.9}, {"order": "spins opposed in all of the Fe1–Fe2 pairs at 2.89 Å, none of the Fe2–V pairs at 2.92 Å, all of the Fe3–Fe4 pairs at 2.96 Å, all of the Fe4–Fe5 pairs at 3.00 Å and all of the Fe1–Fe5 pairs at 4.27 Å", "energy_meV_per_magnetic_atom": -11.8}, {"order": "parallel spins", "energy_meV_per_magnetic_atom": 0}, {"order": "Fe opposed to V (spins opposed in none of the Fe1–Fe2 pairs at 2.89 Å, all of the Fe2–V pairs at 2.92 Å, none of the Fe3–Fe4 pairs at 2.96 Å, none of the Fe4–Fe5 pairs at 3.00 Å and none of the Fe1–Fe5 pairs at 4.27 Å)", "energy_meV_per_magnetic_atom": 1.4}]}, "structure": {"cell": {"a": 8.368, "b": 8.393, "c": 8.41, "alpha": 61.24, "beta": 61.39, "gamma": 61.41}, "sites": [["Fe", "1a", 0, 0, 0], ["Fe", "1a", 0.1406, 0.142, 0.1437], ["Fe", "1a", 0.4956, 0.4962, 0.4966], ["Fe", "1a", 0.6413, 0.6418, 0.6428], ["Fe", "1a", 0.7884, 0.7899, 0.7911], ["V", "1a", 0.2842, 0.286, 0.2869], ["P", "1a", 0.0948, 0.3949, 0.6845], ["P", "1a", 0.1905, 0.8942, 0.6007], ["P", "1a", 0.3947, 0.6838, 0.0953], ["P", "1a", 0.5977, 0.1908, 0.8958], ["P", "1a", 0.684, 0.0962, 0.3957], ["P", "1a", 0.8932, 0.6005, 0.1933], ["O", "1a", 0.0317, 0.8301, 0.6352], ["O", "1a", 0.0498, 0.3987, 0.216], ["O", "1a", 0.0814, 0.2384, 0.8811], ["O", "1a", 0.1443, 0.3228, 0.524], ["O", "1a", 0.1484, 0.9629, 0.7563], ["O", "1a", 0.2115, 0.053, 0.4006], ["O", "1a", 0.2405, 0.882, 0.0793], ["O", "1a", 0.2461, 0.4731, 0.6399], ["O", "1a", 0.3214, 0.5239, 0.1431], ["O", "1a", 0.3903, 0.7334, 0.5876], ["O", "1a", 0.3958, 0.2116, 0.0533], ["O", "1a", 0.472, 0.6372, 0.2475], ["O", "1a", 0.524, 0.1458, 0.3218], ["O", "1a", 0.5537, 0.6897, 0.8958], ["O", "1a", 0.5854, 0.3906, 0.735], ["O", "1a", 0.633, 0.0329, 0.8311], ["O", "1a", 0.6387, 0.2469, 0.4738], ["O", "1a", 0.6901, 0.8956, 0.5533], ["O", "1a", 0.7315, 0.5872, 0.3923], ["O", "1a", 0.7529, 0.1481, 0.9667], ["O", "1a", 0.8295, 0.6373, 0.034], ["O", "1a", 0.8825, 0.0831, 0.2405], ["O", "1a", 0.8943, 0.5527, 0.691], ["O", "1a", 0.9632, 0.7551, 0.1535]], "relaxed_in": "r²SCAN+U (U = 2.5 eV on Fe and 1 eV on V)", "starting_structure": "a calculated one from the Materials Project"}, "ground_state": {"method": "r²SCAN+U", "program": "dft", "energy_above_hull_meV_per_atom": 26}, "notes_on_the_results": {"notes": ["By their coarse meshes of k-points, the list's energies can be several meV off.", "The crystal's structure is within 0.1 Å of space group R3.", "The crystal's relaxation began in space group R3 with 36 atoms in the primitive cell, and didn't keep that symmetry.", "Spins are parallel out to 2.92 Å, and opposed in all of the Fe3–Fe4 pairs at 2.97 Å and in all of the Fe4–Fe5 pairs at 3.01 Å.", "This is the lowest state found from 84 collinear starts. The list's distances and energies, per Fe or V atom, are from rougher runs with fewer k-points, on the structure relaxed from parallel spins. With the two compared states relaxed and with the full k-points, this state lies 14.9 meV per Fe or V atom below parallel spins. The list leaves out further states, from −11.2 up.", "The electrons with a U may settle in several states, and this is the lowest that a search found in this cell. The orbitals with a U have less symmetry than the starting structure, and the atoms were free to follow."]}}